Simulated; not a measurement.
{"formula": "La2YNi4Ga2", "space_group": "C2/m", "property": "Bader charges", "method": {"name": "r²SCAN, with Bader's analysis of the density", "program": "our DFT code", "known_error": "In our tests on over 100 crystals, our DFT code's and VASP's mean charges of an element differed by 0.01 e in the median, and by about 0.3 e at most, in perchlorates, where our DFT code's match a calculation with all the electrons."}, "notes": ["Sites are numbered by element in the order of the structure's list, and are given only where an element's atoms differ by 0.05 e or more.", "A Bader charge is not an oxidation state: in a salt it's usually smaller, and in an alloy it also counts how the atoms share the space.", "Our own script averages the atoms' charges, and gives any maximum of the density on a bond between two like atoms of a non-metal or metalloid to those atoms.", "Electrons between the atoms, as in an electride, count as an atom's unless the density has a maximum there."], "structure": {"cell": {"a": 9.918, "b": 4.183, "c": 8.299, "beta": 98.84}, "sites": [["La", "4i", 0.3771, 0, 0.6231], ["Y", "2a", 0, 0, 0], ["Ni", "4i", 0.0837, 0, 0.6461], ["Ni", "4i", 0.2627, 0, 0.9145], ["Ga", "4i", 0.3209, 0, 0.2055]], "relaxed_in": "r²SCAN", "starting_structure": "a calculated one from the Open Quantum Materials Database"}, "values": {"mean_charges_e": {"La": 1.18, "Y": 1.66, "Ni": -0.83, "Ga": -0.36}, "charges_of_unlike_sites_e": {"Ni1": -0.89, "Ni2": -0.77}, "mean_basin_volumes_Å3": {"La": 22.6, "Y": 17.0, "Ni": 17.6, "Ga": 18.8}}, "ground_state": {"method": "r²SCAN", "program": "our DFT code", "energy_above_hull_meV_per_atom": 45, "magnetic_order": "none"}, "run_times": {"this_property": ["Our DFT code, r²SCAN single point with Bader charges (9 atoms, 576 k-points): 21 s on 16 vCPUs (AMD EPYC)."]}}